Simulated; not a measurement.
{"material": "amorphous Si₆₄Ca₃₆ oxynitride with 29% N", "nominal_atomic_percent": {"Ca": 14.8, "N": 17.08, "O": 41.81, "Si": 26.31}, "how_its_cells_were_made": "The learned potential PET-MAD-S 1.6 cooled 6 melts of about 98 atoms (starting temperature 4000 to 4200 K) at 87 to 92 K/ps, with its pressure corrected to DFT's, to 45% of their starting temperature, and then to 300 K in a few ps. VASP, in r²SCAN+rVV10 without spin, then relaxed each glass's atoms and volume at 0 K. Springs kept the hot anions from pairing. So fast a quench leaves more disorder than a real glass has, and the composition may really crystallise or unmix.", "cell": "Number 6 of 6. One cell's values scatter about the glass's.", "atoms_in_the_cell": {"Ca": 15, "N": 16, "O": 41, "Si": 25}, "structure": {"method": "A learned potential's quench, last relaxed in r²SCAN+rVV10 by our DFT code.", "cubic_cell_side_angstrom": 10.882, "positions_angstrom": {"Ca": [[5.5, 7.48, 2.22], [2.43, 8.66, 0.83], [0.45, 9.87, 7.64], [9.95, 2.06, 7.62], [4.13, 0.01, 7.17], [7.84, 5.4, 2.99], [5.0, 10.29, 10.42], [7.74, 1.01, 1.24], [9.62, 4.26, 0.39], [2.17, 2.84, 1.57], [5.65, 3.26, 6.61], [2.72, 8.52, 4.84], [2.3, 4.33, 7.27], [8.4, 7.34, 10.69], [5.41, 7.48, 8.05]], "N": [[2.91, 10.5, 9.15], [6.7, 0.8, 9.69], [0.05, 6.14, 10.48], [10.43, 10.5, 2.76], [7.36, 5.23, 6.68], [10.59, 0.34, 5.64], [8.94, 2.34, 10.1], [4.08, 2.44, 4.4], [2.54, 5.8, 9.1], [0.64, 1.22, 9.38], [6.03, 3.28, 10.5], [5.73, 1.18, 2.48], [7.88, 5.19, 9.69], [2.59, 4.57, 3.06], [1.63, 1.29, 3.58], [1.31, 8.32, 9.2]], "O": [[6.28, 9.67, 3.92], [4.1, 3.04, 8.4], [0.83, 2.78, 6.14], [4.06, 10.64, 4.16], [2.03, 9.5, 2.89], [6.69, 5.86, 1.04], [6.12, 1.02, 6.95], [3.43, 1.67, 10.62], [9.82, 6.17, 5.53], [4.01, 8.23, 9.88], [7.55, 7.94, 8.77], [0.45, 6.21, 7.66], [6.78, 2.67, 4.58], [4.79, 9.59, 1.74], [9.04, 3.82, 4.8], [3.89, 4.75, 5.64], [5.28, 4.14, 3.19], [10.58, 8.46, 0.92], [3.55, 4.08, 0.01], [1.73, 0.21, 0.91], [9.8, 0.08, 0.29], [8.25, 10.36, 7.73], [7.38, 3.03, 8.14], [8.81, 9.38, 4.55], [8.68, 1.11, 3.97], [3.48, 6.41, 0.96], [9.52, 4.27, 7.46], [7.15, 7.29, 3.8], [9.65, 8.24, 7.25], [5.17, 5.77, 9.81], [7.12, 8.43, 6.21], [8.13, 9.4, 1.39], [1.28, 6.82, 2.09], [5.71, 9.74, 8.28], [2.43, 0.75, 5.86], [8.22, 3.15, 2.39], [0.83, 8.15, 5.83], [3.61, 7.09, 3.38], [0.12, 2.52, 0.86], [9.53, 6.16, 1.79], [3.41, 8.65, 7.24]], "Si": [[9.69, 9.75, 1.4], [2.09, 0.69, 10.11], [6.73, 0.11, 8.14], [7.98, 4.6, 8.14], [10.36, 1.54, 10.61], [8.9, 4.93, 6.03], [9.68, 10.73, 4.3], [6.45, 5.0, 10.56], [3.14, 1.07, 4.39], [7.3, 2.36, 9.66], [10.68, 7.17, 6.51], [5.26, 10.53, 2.98], [2.72, 6.11, 2.46], [5.55, 2.51, 3.48], [8.11, 8.72, 7.51], [3.6, 5.66, 10.34], [1.07, 6.64, 9.19], [7.36, 8.65, 4.59], [8.28, 2.66, 3.92], [3.82, 4.19, 4.14], [0.94, 1.42, 5.32], [4.35, 2.94, 9.99], [10.84, 6.82, 1.12], [1.22, 10.81, 2.53], [2.88, 8.8, 8.82]]}}, "density": {"method": "The volume that VASP's r²SCAN+rVV10 gave after the learned potential's quench.", "known_error": "It was 4% from the measured density (root mean square) in 45 oxide glasses and dense films.", "g_per_cm3": 2.81}, "thermal_conductivity": {"method": "Calculated by the harmonic theory of Allen and Feldman, in r²SCAN+rVV10 without spin, by our plane-wave PAW DFT code. That relaxed the cell's atoms again at its volume, to 0.003 eV/Å, and found its force constants by perturbation theory, at 500 eV and Γ. They were interpolated to 4×4×4 wavevectors, with the long-ranged forces of the Born charges. A mode's diffusivity sums its couplings to the others by the heat flux, and we gave that sum's delta function a Gaussian's standard deviation of 1.4 meV, which is four spacings of the lower half of the modes. The modes have Bose–Einstein statistics, and the structure is frozen at every temperature. Anharmonicity, the long free paths of sound waves, any electrons' heat and a film's interfaces are left out.", "known_error": "It usually reads low, and it failed its check on films. For about 55 bulk oxide glasses at room temperature, it gave a median 0.8 of the measured value, and 0.65 to 1.1 for eight in ten. About a quarter of those were measured as diffusivities, which we multiplied by our own heat capacities. For 19 oxide and nitride films the median was 0.8 too, but that range was 0.5 to 1.6, and it predicted the changes between one laboratory's films no better than assuming none. In–Zn and In–Ga–Zn oxides read 0.45 to 0.75, and no oxide of Hf or Zr could be checked. Other temperatures are nearly unchecked, and the cold values can be much lower still, as Si₃N₄'s was at 100 K.", "at_300_k_w_per_m_k": 0.84, "along_x_y_and_z_at_300_k_w_per_m_k": [0.938, 0.9, 0.681], "by_temperature_w_per_m_k": {"100 K": 0.429, "150 K": 0.593, "200 K": 0.703, "250 K": 0.782, "300 K": 0.84, "400 K": 0.918, "500 K": 0.966, "600 K": 0.996}}, "dielectric_response": {"method": "Perturbation theory in r²SCAN+rVV10 by our DFT code, on a shifted 2×2×2 mesh, with the ions' part from the harmonic modes at Γ. One soft mode can dominate that part in a cell.", "known_error": "These weren't themselves checked against measurements. In 356 oxide cells both constants were a median 2% above those of a method in VASP, whose static constant erred by about 25% against measured oxides. That one was 1.6 to 1.8 times too high for five of nine films with much La or Zr, and only 0.4 to 0.6 of the four highest measured constants, those of Nb₂O₅, SrTa₂O₆, LaLuO₃ and a bismuth borate.", "electronic_dielectric_constant": 3.01, "static_dielectric_constant": 9.58, "mean_born_charges_e": {"Ca": 2.38, "N": -2.18, "O": -1.88, "Si": 3.05}}, "run_times": ["r²SCAN+rVV10 relaxation, perturbation theory with a field and Allen–Feldman sums in our DFT code (97 atoms): 446 s on 16 vCPUs (AMD EPYC)."]}